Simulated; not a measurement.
{"formula": "Ba4TiIrO8", "space_group": "Cmmm", "property": "altermagnetism and spin splitting", "method": {"name": "r²SCAN", "program": "dft", "known_error": "Its classing of a given order agreed with a second analysis for all 137 antiferromagnets in our tests, so it is as sure as the calculated order and structure."}, "notes": ["These values belong to the calculated collinear order, which may well not be the real one, and another order would have others.", "The values leave out spin–orbit coupling.", "The remaining notes are on the crystal's structure and ground state.", "The magnetic orders were compared without spin–orbit coupling, which is strong on Ir, and can change which is lowest.", "r²SCAN can choose the wrong magnetic order, or give one to a crystal that really has none."], "caution": "The crystal's structure or ground state is in some doubt; see the notes after the results.", "structure": {"cell": {"a": 5.714, "b": 13.293, "c": 5.664}, "sites": [["Ba", "4i", 0, 0.3566, 0], ["Ba", "4j", 0, 0.1442, 0.5], ["Ti", "2a", 0, 0, 0], ["Ir", "2c", 0.5, 0, 0.5], ["O", "4i", 0, 0.1489, 0], ["O", "4j", 0, 0.3478, 0.5], ["O", "8o", 0.2451, 0, 0.2493]], "relaxed_in": "r²SCAN", "starting_structure": "a calculated one, made by putting other elements into a structure from the Materials Project or the Crystallography Open Database and relaxing it with the learned potential PET-OMat"}, "values": {"is_altermagnet": false, "largest_spin_moment_within_a_sphere_μB": 0.45}, "ground_state": {"method": "r²SCAN", "program": "dft", "energy_above_hull_meV_per_atom": 0, "magnetic_order": "antiferromagnetic"}, "notes_on_the_results": {"notes": ["In the calculated order, spins are opposed in all of the Ir–Ir pairs at 5.66 Å and in all at 5.71 Å. The real crystal's pattern can be another.", "It isn't an altermagnet, since a translation takes one spin's atoms to the other's, which makes the two spins' bands the same at every k-point. None of the orders that were searched is one.", "The remaining notes are on the crystal's structure and ground state.", "Without a U, the gap in r²SCAN of a compound with moments on an open d shell can be several times too narrow.", "Spin–orbit coupling takes the ground state's largest spin moment from 0.45 to 0.28 μB."]}}